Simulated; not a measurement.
{"formula": "Cs2SnI3Cl", "space_group": "Immm", "property": "refractive index and optical absorption", "method": {"name": "r²SCAN+rVV10 by independent particles, moved to HSE06's gap, without excitons, local fields, phonons or spin–orbit coupling", "program": "dft", "known_error": "In our tests on 54 crystals with direct gaps over 1.2 eV, it missed the refractive index measured below the gap by 3% on average, while Abbe numbers were about a quarter too high, and absorption near the edge was often only half the measured."}, "notes": ["If p, d or f levels of I form a band edge, spin–orbit coupling mixes them, which can shrink the spread between polarisations.", "The onsets share the error of HSE06's gap. In our tests on 31 oxides and halides of Zn, Cd, Ga, In, Ge, Sn or Sb, HSE06's gap was nearly always narrower than the measured one, by 0.55 eV on average.", "If this is a halide perovskite, its gap with the coupling is far too narrow: in our tests by 0.5 eV with germanium, and in static cubic cells by 1.1 to 2.1 with tin and 1.5 with lead.", "Coordinates of k are in the reciprocal axes of the conventional cell.", "The remaining notes are on the crystal's structure and ground state.", "With spin–orbit coupling a gap in r²SCAN+rVV10 is usually too narrow, so it needn't be nearer the real one than the gap without."], "caution": "Some of these results are doubtful; see the notes after them.", "structure": {"cell": {"a": 5.522, "b": 6.098, "c": 19.31}, "sites": [["Cs", "4i", 0, 0, 0.3608], ["Sn", "2a", 0, 0, 0], ["I", "2d", 0.5, 0, 0.5], ["I", "4i", 0, 0, 0.1645], ["Cl", "2b", 0, 0.5, 0.5]], "relaxed_in": "r²SCAN+rVV10", "starting_structure": "a calculated one from the Alexandria database"}, "values": {"refractive_index_at_long_wavelengths": 2.22, "electronic_permittivity": 4.94, "refractive_index_at_589_nm": 2.24, "refractive_index_at_589_nm_by_polarisation": {"along a": 2.14, "along b": 2.46, "along c": 2.2}, "birefringence_at_long_wavelengths": 0.516, "birefringence_at_589_nm": 0.326, "abbe_number": null, "onset_of_direct_absorption_at_1_per_μm_eV": 1.37, "onset_above_band_gap_eV": 0.0, "onset_of_direct_absorption_at_10_per_μm_eV": 2.02, "direct_absorption_at_589_nm_per_μm": 10, "efficiency_of_an_ideal_solar_cell_0.5_μm_thick_by_direct_absorption_percent": 33.6}, "ground_state": {"method": "r²SCAN+rVV10", "program": "dft", "energy_above_hull_meV_per_atom": 31, "magnetic_order": "none"}, "notes_on_the_results": {"notes": ["Every transition is moved up by 0.30 eV, which makes the least direct gap 1.37 eV, as in HSE06. That is also its band gap.", "The transition across r²SCAN+rVV10's least direct gap, at the zone-boundary point k = (0.5, 0.5, 0), is allowed: its Kane energy 2|p|²/m is 5.42 eV, as a mean over polarisations (0.03 along a, 16 along b and 0.00 along c).", "Some polarisation reaches 1 per μm at 1.37 eV, and at 2.66 eV all of them do, a spread of 1.29 eV. By axis, it is first reached at 1.79 eV along a, 1.37 eV along b and 2.66 eV along c.", "Up to 8 eV, the mean ε₂, smoothed by 0.1 eV, has peaks of 3.0 at 2.6 eV, 3.8 at 5.2 eV and 3.8 at 6.8 eV.", "Light of 589 nm lies above the direct gap, so the index there is the real part of a complex one, which we haven't tested and which can change fast with the wavelength. The mean index doesn't rise from 656 nm to 486, where it is 2.32 and 2.26, so it has no Abbe number.", "Sunlight (AM1.5G) offers 34.0 mA/cm² above the band gap of 1.37 eV, of which a film 500 nm thick on a mirror, with no reflection at its front, absorbs 34.0. With only the radiative loss of a perfect absorber with that gap, a film's efficiency would be 33.6%.", "Spin–orbit coupling, which is left out, narrows the least direct gap by 0.12 eV, and may move the onsets by as much.", "The remaining notes are on the crystal's structure and ground state.", "At its size, the gap in r²SCAN+rVV10 is typically 20 to 40% too narrow, by our tests, and can be under half the real one."]}, "run_times": {"this_property": ["HSE06 single point with band energies (7 atoms, 64 k-points, bands at 2 k-points): 30 s on 16 vCPUs (Intel Xeon).", "r²SCAN+rVV10 single point with independent-particle optics (7 atoms, 64 k-points, 99 bands, k·p interpolation between the k-points): 70 s on 4 vCPUs (Intel Xeon).", "r²SCAN+rVV10 single point with independent-particle optics (7 atoms, 64 k-points, 1 k-point for the optics, 14 empty bands): 41 s on 4 vCPUs (Intel Xeon).", "Together these used 15 vCPU-minutes."]}}